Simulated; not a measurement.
{"material": "amorphous La₀.₇Ti₀.₃O₁.₄₁N₀.₁₆ on GaN", "family": "amorphous insulators on GaN and silicon carbide", "design": {"channel": "GaN", "host": "La", "guest": "Ti", "share": 0.3, "nitrogen": 0.1}, "what": "one cell of amorphous La₀.₇Ti₀.₃O₁.₄₁N₀.₁₆", "formula": "La26Ti11N6O52", "method": "Quenched from the melt with the learned potential PET-MAD, which also gave the vibrations, and relaxed with its cell in r²SCAN (our DFT code). The gap with vibrations is from one snapshot, so its difference from the gap at rest is noisy. A gap is at Γ. It passes over one filled level for every 20 anions, and up to as many empty ones that are spread over fewer than ten atoms. The optical permittivity is from r²SCAN in VASP.", "check_against_measurements": {"summary": "Barriers for holes were compared with 18 photoemission values from three groups, mostly of simple oxides on GaN. A change of insulator within one group's values was 0.63 eV off, against 1.03 eV for predicting no change, but among the metal oxides alone it was hardly better than predicting no change. Barriers for electrons failed the same check (1.6 eV off, no better than no change), and oxynitrides, the interface's own dipole and the other properties are unchecked.", "properties": {"barrier for holes": {"bar": "missed, with an error in a change of 0.63 eV, where 0.5 was allowed and predicting no change gives 1.03", "least_change_taken_as_resolved": "0.65 eV"}}, "failed": {"barrier for electrons": "an error in a change of 1.63 eV, against a bar of 0.50 and 1.60 for predicting no change"}}, "known_limit": "Against 12 measured cases on GaN and SiC, ten of this method's conduction edges were within about 0.8 eV, as often high as low. MgO's was about 3 eV too low, and that of an oxide of Al and Ti 1.5 eV too high. So a change in the barrier for electrons between insulators was no better than predicting none.", "caveats": ["By our own rule, a cell is partly crystallised if its cations' strongest Bragg peak is over half a perfect crystal's. Glassy ones have 0.15 to 0.4 of it, and some lie between.", "The hybrid's gaps of these glasses can miss those of real films by about 2 eV either way. Silica's is 9.9 eV against a measured 8.9 (Afanas'ev and Stesmans, 2000), and MgO's barriers on GaN are 2.3 eV for holes and 0.1 for electrons, against a measured 1.2 and 2.8 (Supardan and colleagues, 2019)."], "quench_ps": 13.8, "partly_crystallised": false, "density_g_cm3": 5.379, "optical_permittivity_zz": 4.385, "gap_ev": {"r2scan": 3.506, "hse06": 4.28, "dielectric_dependent_pbe0": 4.852, "dielectric_dependent_pbe0_with_vibrations": 4.818}, "cations": {"La": {"anions_around": 6.692, "median_bond_angstrom": 2.481}, "Ti": {"anions_around": 4.636, "median_bond_angstrom": 1.884}}, "largest_force_left_ev_angstrom": 0.037, "structure_from_learned_potential": {"lattice_angstrom": [[11.603, 0.0, 0.0], [0.0, 11.603, 0.0], [0.0, 0.0, 11.603]], "sites_fractional": [["La", 0.6365, 0.1614, 0.5733], ["O", 0.7378, 0.0699, 0.7383], ["La", 0.6408, 0.6572, 0.8266], ["La", 0.3198, 0.2851, 0.3219], ["O", 0.5789, 0.4862, 0.7209], ["La", 0.5964, 0.3304, 0.8716], ["La", 0.4218, 0.1039, 0.0681], ["O", 0.146, 0.6421, 0.4882], ["O", 0.0023, 0.304, 0.39], ["Ti", 0.131, 0.3729, 0.7527], ["O", 0.9746, 0.5437, 0.1026], ["O", 0.2337, 0.1007, 0.4035], ["O", 0.9265, 0.8334, 0.2058], ["La", 0.3339, 0.9303, 0.4875], ["O", 0.4802, 0.1802, 0.2602], ["La", 0.7336, 0.6755, 0.4064], ["O", 0.9214, 0.3087, 0.1035], ["La", 0.8889, 0.4312, 0.9467], ["O", 0.1647, 0.6353, 0.2403], ["N", 0.9985, 0.7759, 0.6912], ["O", 0.8552, 0.0758, 0.5321], ["Ti", 0.9579, 0.9498, 0.1024], ["O", 0.8856, 0.8931, 0.977], ["La", 0.0385, 0.7705, 0.3899], ["La", 0.0547, 0.1337, 0.5081], ["Ti", 0.3362, 0.5601, 0.9002], ["O", 0.9972, 0.0277, 0.7268], ["Ti", 0.5779, 0.3867, 0.3737], ["N", 0.7867, 0.6115, 0.6454], ["N", 0.044, 0.5164, 0.7148], ["O", 0.242, 0.1484, 0.1831], ["La", 0.7109, 0.2082, 0.1406], ["O", 0.7513, 0.3251, 0.6497], ["O", 0.6603, 0.7806, 0.9909], ["La", 0.6932, 0.9761, 0.9168], ["O", 0.3965, 0.8913, 0.0171], ["N", 0.4545, 0.4488, 0.3004], ["N", 0.6344, 0.502, 0.4742], ["Ti", 0.3587, 0.1589, 0.7814], ["La", 0.3313, 0.6111, 0.3706], ["O", 0.3613, 0.7352, 0.5345], ["O", 0.5056, 0.0374, 0.483], ["La", 0.5541, 0.5089, 0.1298], ["O", 0.1764, 0.3856, 0.1542], ["O", 0.6901, 0.6573, 0.2103], ["La", 0.054, 0.4625, 0.5018], ["O", 0.0517, 0.3125, 0.8738], ["O", 0.281, 0.1722, 0.924], ["Ti", 0.1749, 0.0243, 0.2716], ["O", 0.0463, 0.2959, 0.6384], ["O", 0.2099, 0.8725, 0.3061], ["O", 0.9167, 0.5878, 0.3798], ["La", 0.2552, 0.7893, 0.108], ["O", 0.3333, 0.0348, 0.6921], ["O", 0.4535, 0.4779, 0.9548], ["O", 0.4876, 0.2446, 0.7182], ["O", 0.2626, 0.2767, 0.7088], ["La", 0.1115, 0.2167, 0.0508], ["O", 0.6837, 0.1397, 0.3528], ["La", 0.2155, 0.6697, 0.6728], ["O", 0.8719, 0.0694, 0.1429], ["O", 0.4867, 0.0731, 0.8703], ["O", 0.6912, 0.3851, 0.251], ["O", 0.0311, 0.0309, 0.3271], ["La", 0.8963, 0.4149, 0.2639], ["Ti", 0.5414, 0.047, 0.3305], ["O", 0.133, 0.9224, 0.5502], ["La", 0.8327, 0.7051, 0.0694], ["Ti", 0.9278, 0.6331, 0.7294], ["O", 0.5, 0.291, 0.4786], ["La", 0.8217, 0.9007, 0.6489], ["O", 0.6451, 0.9039, 0.3264], ["La", 0.4035, 0.3993, 0.6214], ["La", 0.8866, 0.2002, 0.7487], ["O", 0.7011, 0.4994, 0.9753], ["O", 0.7792, 0.2537, 0.9137], ["La", 0.5541, 0.8274, 0.1628], ["N", 0.219, 0.6053, 0.0038], ["O", 0.2688, 0.4886, 0.7717], ["O", 0.6155, 0.0286, 0.0976], ["O", 0.551, 0.2773, 0.0504], ["O", 0.2599, 0.4281, 0.4739], ["O", 0.409, 0.6795, 0.8269], ["Ti", 0.0938, 0.9048, 0.7028], ["O", 0.2177, 0.843, 0.781], ["O", 0.8521, 0.8307, 0.4629], ["O", 0.8658, 0.6372, 0.875], ["La", 0.4167, 0.8873, 0.8161], ["Ti", 0.1366, 0.5348, 0.1216], ["La", 0.8227, 0.9979, 0.3433], ["O", 0.1156, 0.98, 0.1038], ["O", 0.4125, 0.6857, 0.1935], ["O", 0.4242, 0.9578, 0.2676], ["O", 0.6381, 0.8472, 0.7613], ["Ti", 0.7003, 0.476, 0.6167]]}, "structure_after_r2scan": {"lattice_angstrom": [[11.365, 0.071, 0.274], [0.071, 11.613, 0.009], [0.274, 0.009, 11.829]], "sites_fractional": [["La", 0.6439, 0.169, 0.5722], ["O", 0.7323, 0.0687, 0.7371], ["La", 0.6324, 0.6482, 0.8305], ["La", 0.3094, 0.2922, 0.3233], ["O", 0.5696, 0.4879, 0.7057], ["La", 0.5945, 0.3328, 0.8674], ["La", 0.4215, 0.1093, 0.0661], ["O", 0.1406, 0.6457, 0.4911], ["O", 0.0102, 0.3036, 0.395], ["Ti", 0.1289, 0.3694, 0.7517], ["O", 0.9678, 0.5447, 0.1064], ["O", 0.2392, 0.1025, 0.4079], ["O", 0.9294, 0.836, 0.204], ["La", 0.3401, 0.9341, 0.495], ["O", 0.4888, 0.2028, 0.2599], ["La", 0.7367, 0.6583, 0.4068], ["O", 0.9219, 0.3109, 0.1061], ["La", 0.8909, 0.4356, 0.9518], ["O", 0.1589, 0.6372, 0.2422], ["N", 0.9887, 0.7764, 0.6836], ["O", 0.8499, 0.0757, 0.5278], ["Ti", 0.9682, 0.9487, 0.102], ["O", 0.8922, 0.8971, 0.981], ["La", 0.039, 0.7755, 0.3898], ["La", 0.0533, 0.1351, 0.5103], ["Ti", 0.3333, 0.5588, 0.8976], ["O", 0.9906, 0.025, 0.7212], ["Ti", 0.5811, 0.3612, 0.3607], ["N", 0.7892, 0.6019, 0.6417], ["N", 0.0441, 0.5169, 0.7175], ["O", 0.2393, 0.1517, 0.1892], ["La", 0.7158, 0.2092, 0.1217], ["O", 0.7512, 0.3233, 0.6764], ["O", 0.6571, 0.7757, 0.9927], ["La", 0.6912, 0.9671, 0.9101], ["O", 0.3999, 0.891, 0.021], ["N", 0.4617, 0.4527, 0.3121], ["N", 0.6776, 0.4522, 0.4627], ["Ti", 0.3598, 0.1569, 0.7842], ["La", 0.3247, 0.616, 0.3703], ["O", 0.3662, 0.7337, 0.527], ["O", 0.5181, 0.0359, 0.4853], ["La", 0.5535, 0.5148, 0.132], ["O", 0.1727, 0.3882, 0.1622], ["O", 0.6887, 0.6633, 0.2147], ["La", 0.0435, 0.4661, 0.508], ["O", 0.05, 0.3106, 0.8757], ["O", 0.2775, 0.1763, 0.9262], ["Ti", 0.19, 0.0215, 0.2791], ["O", 0.0398, 0.2959, 0.6432], ["O", 0.2216, 0.8665, 0.3114], ["O", 0.9193, 0.5846, 0.3758], ["La", 0.2541, 0.7869, 0.1112], ["O", 0.3337, 0.0325, 0.6966], ["O", 0.462, 0.4923, 0.9497], ["O", 0.4885, 0.2447, 0.7192], ["O", 0.2592, 0.2717, 0.7077], ["La", 0.1076, 0.2168, 0.059], ["O", 0.6878, 0.1625, 0.3548], ["La", 0.2194, 0.6653, 0.6696], ["O", 0.8931, 0.0774, 0.147], ["O", 0.4824, 0.0716, 0.8678], ["O", 0.6898, 0.3828, 0.2286], ["O", 0.0407, 0.022, 0.3362], ["La", 0.8912, 0.4062, 0.2727], ["Ti", 0.5436, 0.0645, 0.3333], ["O", 0.1336, 0.9224, 0.5491], ["La", 0.8335, 0.7096, 0.0682], ["Ti", 0.9237, 0.6319, 0.7287], ["O", 0.4916, 0.281, 0.4772], ["La", 0.8108, 0.8992, 0.6402], ["O", 0.646, 0.9352, 0.3049], ["La", 0.401, 0.3925, 0.6144], ["La", 0.887, 0.1957, 0.7613], ["O", 0.6987, 0.4967, 0.9731], ["O", 0.7784, 0.2513, 0.9235], ["La", 0.5525, 0.8376, 0.1653], ["N", 0.2169, 0.6041, 0.0086], ["O", 0.2682, 0.4846, 0.7751], ["O", 0.6187, 0.0311, 0.0816], ["O", 0.5431, 0.2752, 0.0405], ["O", 0.2518, 0.4309, 0.4775], ["O", 0.4006, 0.6804, 0.823], ["Ti", 0.0874, 0.9007, 0.6978], ["O", 0.2126, 0.8374, 0.7714], ["O", 0.8372, 0.8288, 0.4554], ["O", 0.859, 0.6376, 0.873], ["La", 0.4108, 0.8866, 0.8204], ["Ti", 0.1308, 0.5363, 0.1282], ["La", 0.8265, 0.0078, 0.3415], ["O", 0.13, 0.9709, 0.1074], ["O", 0.4156, 0.6885, 0.196], ["O", 0.4209, 0.9824, 0.2715], ["O", 0.6305, 0.8385, 0.7615], ["Ti", 0.7055, 0.4647, 0.616]]}, "run_times": ["r²SCAN and HSE06 on the channel's crystal in our DFT code (4 atoms): 11 s on 16 vCPUs (Intel Xeon).", "melt, quench and vibrations of the glass with PET-MAD, 6 runs (95 atoms): 1,873 to 1,937 s each on 4 vCPUs (AMD EPYC).", "r²SCAN relaxation of the glass in our DFT code, 6 runs (95 atoms): 375 to 842 s each on 16 vCPUs (Intel Xeon).", "levels of the glass in our DFT code, once with HSE06 and twice with dielectric-dependent PBE0, 6 runs (95 atoms): 301 to 638 s each on 16 vCPUs (AMD EPYC, Intel Xeon).", "melt and quench of the insulator on the channel with PET-MAD, 10 runs (277 atoms): 719 to 3,154 s each on 16 vCPUs (AMD EPYC, Intel Xeon).", "r²SCAN relaxation of the stack in our DFT code, 10 runs (367 atoms): 475 to 1,443 s each on 16 vCPUs (AMD EPYC, Intel Xeon)."]}